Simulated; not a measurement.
{"property": "core-level binding energies and their shifts (XPS)", "surface": "bare Cu(111)", "species": "Me2NNH2 (1,1-dimethylhydrazine), adsorbed whole. 2 of its N are each bonded to 1 Cu of the surface.", "structure_from": "r²SCAN+rVV10 in our DFT code relaxed it, after a search with a learned potential. It's the lowest structure found in which the adsorbate stays whole, and its reactions, which may lead lower, weren't searched for. In that functional it lies at -1.15 eV from the clean slab and the free adsorbate.", "series": ["Core levels after adsorption of the hydrazines on bare Cu(111), changing the alkyl groups", "Core levels after adsorption of Me2NNH2 on the metals, nitrides and oxides that meet in selective deposition, changing the surface"], "slab": "The slab was cut from the bulk crystal, with 4 atomic layers. The lowest 2 are held at the bulk's places. Here its cell has 64 Cu, 2 C, 2 N and 8 H in all, on 0.88 nm², which makes 1.14 of the added species per nm².", "definition": "A binding energy is the energy that takes one electron out of that atom's core shell, with the other electrons relaxed and the nuclei held, as in the main line of an X-ray photoelectron spectrum (XPS). It counts from the Fermi level. For a shift from a gas, the clean face's work function is added. A shift is this line less the other, so that a positive one is a higher binding energy. Its initial-state part is the change in the depth of the shell's Kohn–Sham level without a hole, and its final-state part is the rest, which is negative where the hole is better screened. Satellites, multiplets and vibrations are left out.", "method": "Plane-wave PAW DFT in VASP 6.6.1, in r²SCAN, RPBE and PBEsol, all on that one structure, with a cutoff of 450 eV, real-space projectors, Gaussian smearing of 0.15 eV, a shifted 4×4 mesh, and the Coulomb kernel cut off across the vacuum. The PAW files are Cu, C, N_GW and H. Each energy is the difference of two self-consistent total energies, with and without the hole (ΔSCF). The hole is spherical and has no spin, and the rest of the core is frozen. The runs have no spin. The electron goes to the Fermi level. Our own classical correction, for a charge and its mirror image with the calculated dipole, takes out the repulsion of the hole's periodic images. Charges are Bader's, from critic2, and count the hole's own. They're only a rough guide to a shift, since a hole makes its atom's basin swell, and the border between two atoms of one element moves easily. So a species' gain of Bader electrons overstates what the hole draws from the slab, most of all where its atom is bonded to the surface. A bond here is a distance within about 0.4 Å of the sum of two covalent radii.", "scale": "The calculation gives only differences, so each functional is made to match one measured line of each element, which no shift depends on: N 1s at 405.52 eV in NH3 gas (as given by Jana and Herbert, 2023); C 1s at 290.84 eV in CH4 gas (as given by Wang and Chong, 2025); Cu 2p3/2 at 932.7 eV from the Fermi level in copper (as given by the X-Ray Data Booklet).", "known_errors": "Our lab check was on faces of metals, clean and with atoms or small molecules. r²SCAN missed 19 measured shifts of the substrate's own top atoms by 0.07 eV on average, or 20% of their mean size (RPBE by 0.06 eV and PBEsol by 0.06 eV), and by 0.1 at most, and had the right sign in 15 of the 15 of 0.2 eV or more. It missed 34 binding energies by 0.20 eV on average, or 0.05% (RPBE by 0.26 eV and PBEsol by 0.27 eV), and by 0.7 at most. In a change of those from one species or surface to another it missed by 0.29 eV, or 23% of the changes' mean size. That met our own marks. It had no case like this one, with such a species on this sort of substrate, so these values' errors may be larger. On the molecules by which we chose the PAW files, r²SCAN's shifts differed on average from those of all-electron PySCF, whose whole core relaxes, by 0.04 eV for N (1%; 8 molecules; 0.02 eV in the final-state part alone), 0.05 eV for C (1%; 10 molecules; 0.03 eV in the final-state part alone) and 0.09 eV for Cu (16%; 3 molecules; 0.10 eV in the final-state part alone). In tests on Al, Cu or Ru, a line moved by 0.02 eV on average and 0.07 at most with the holes twice as far apart, at the same coverage (6 holes, in PBEsol); by 0.01 eV on average and 0.02 at most with a finer k-mesh (6 holes, in PBEsol); by 0.04 eV on average and 0.14 at most with a cutoff of 600 eV and exact projectors (6 holes, in r²SCAN). At the top of a tall species the holes' distance moved one by 0.11 eV. No thicker slab of a metal was tested. No shift of a surface species from a free molecule was checked against measurements, and such a one also has the error of the face's vacuum level. The lines are for this coverage, and include the field of the species in the other cells. In three PBEsol tests outside metals, a quarter of the coverage moved a line by 0.14 to 0.37 eV, or 14 to 27% of the species' change to the vacuum level. A line also depends on its structure: bonds 0.02 Å shorter moved one molecule's Hf 4f by 0.22 eV.", "substrate": {"about": "Its own lines are of a hole in a supercell of 64 atoms of the bulk crystal, at the slab's calculated lattice. The scales' crystals have lattices of their own, so even a pure metal's line can differ a little from the one that sets its scale.", "binding_energy_eV": {"Cu 2p3/2": {"r²SCAN": 932.8, "RPBE": 932.81, "PBEsol": 932.81}}, "clean_face's_work_function_eV": {"r²SCAN": 4.85, "RPBE": 4.61, "PBEsol": 4.92}, "work_function_with_the_species_in_r²SCAN_eV": 3.17}, "lines": [{"line": "N 1s", "atom": "N1", "which_is": "N in Me2NNH2, bonded to 2 H and N, and to Cu of the surface", "atoms_like_it_with_itself": 1, "bond_lengths_ang": {"H": [1.02, 1.02], "N": [1.46], "surface Cu": [2.13]}, "height_over_the_clean_face's_outermost_heavy_atom_ang": 2.1, "binding_energy_eV": {"r²SCAN": 400.78, "RPBE": 400.75, "PBEsol": 400.73}, "shifts": [{"from": "free Me2NNH2's N bonded to 2 H and N", "eV": {"r²SCAN": 0.12, "RPBE": -0.1, "PBEsol": 0.1}, "initial-state_part_in_r²SCAN_eV": 3.1, "final-state_part_in_r²SCAN_eV": -2.98}], "in_r²SCAN": {"bader_charge_without_and_with_the_hole_e": [-0.81, -0.99], "species'_gain_of_bader_electrons_with_the_hole": 0.5, "correction_for_the_hole's_images_already_included_eV": -0.02}}, {"line": "C 1s", "atom": "C2", "which_is": "C in Me2NNH2, bonded to 3 H and N", "atoms_like_it_with_itself": 2, "bond_lengths_ang": {"H": [1.09, 1.09, 1.1], "N": [1.47]}, "height_over_the_clean_face's_outermost_heavy_atom_ang": 3.1, "doubt": "With a hole in every cell the work function is under 2 eV, so the species probably draws too many electrons. In one such test, putting the holes twice as far apart cut those by 30%, and the line by 0.11 eV.", "binding_energy_eV": {"r²SCAN": 286.36, "RPBE": 286.34, "PBEsol": 286.24}, "shifts": [{"from": "free Me2NNH2's C bonded to 3 H and N (the one at 291.46 eV in r²SCAN, 1.45 Å from its heavy neighbour)", "eV": {"RPBE": -0.46, "PBEsol": -0.31}, "initial-state_part_in_r²SCAN_eV": 1.99, "final-state_part_in_r²SCAN_eV": -2.23}], "in_r²SCAN": {"bader_charge_without_and_with_the_hole_e": [0.29, -0.81], "species'_gain_of_bader_electrons_with_the_hole": 0.44, "correction_for_the_hole's_images_already_included_eV": -0.08}}, {"line": "N 1s", "atom": "N3", "which_is": "N in Me2NNH2, bonded to N and 2 C, and to Cu of the surface", "atoms_like_it_with_itself": 1, "bond_lengths_ang": {"N": [1.46], "C": [1.46, 1.47], "surface Cu": [2.22]}, "height_over_the_clean_face's_outermost_heavy_atom_ang": 2.3, "doubt": "With a hole in every cell the work function is under 2 eV, so the species probably draws too many electrons. In one such test, putting the holes twice as far apart cut those by 30%, and the line by 0.11 eV.", "binding_energy_eV": {"r²SCAN": 401.11, "RPBE": 401.1, "PBEsol": 401.16}, "shifts": [{"from": "free Me2NNH2's N bonded to N and 2 C", "eV": {"r²SCAN": 0.4, "RPBE": 0.18, "PBEsol": 0.36}, "initial-state_part_in_r²SCAN_eV": 3.1, "final-state_part_in_r²SCAN_eV": -2.7}], "in_r²SCAN": {"bader_charge_without_and_with_the_hole_e": [-0.78, -0.85], "species'_gain_of_bader_electrons_with_the_hole": 0.45, "correction_for_the_hole's_images_already_included_eV": -0.05}}, {"line": "Cu 2p3/2", "atom": "Cu4", "which_is": "surface Cu bonded to 9 Cu, and to N of the species", "atoms_like_it_with_itself": 2, "bond_lengths_ang": {"Cu": "2.51 to 2.59", "species N": [2.22]}, "height_over_the_clean_face's_outermost_heavy_atom_ang": 0.1, "binding_energy_eV": {"r²SCAN": 932.5, "RPBE": 932.5, "PBEsol": 932.5}, "shifts": [{"from": "the substrate's own line", "eV": {"r²SCAN": -0.31, "RPBE": -0.31, "PBEsol": -0.31}, "initial-state_part_in_r²SCAN_eV": -0.32, "final-state_part_in_r²SCAN_eV": 0.01}], "in_r²SCAN": {"bader_charge_without_and_with_the_hole_e": [0.12, 0.62], "range_of_the_like_atoms'_initial-state_shifts_from_this_one_eV": [0.0, 0.08], "correction_for_the_hole's_images_already_included_eV": 0.0}}], "agreement_of_the_functionals": {"shifts_whose_sign_they_agree_on": 3, "shifts_whose_sign_they_disagree_on": 1, "their_mean_span": "0.17 eV, or 63% of the shifts' mean size"}, "clean_face's_top_atoms'_binding_energies_in_r²SCAN_eV": ["Cu bonded to 9 Cu, 0.0 Å deep: 932.48", "Cu bonded to 12 Cu, 2.0 Å deep: 932.77"], "structure": {"about": "In Å, with z along the outward normal. The atoms with lines are numbered, and the rest of the species and the slab's nearest atoms follow.", "cell_ang": [[10.07, 0.0, 0.0], [-5.035, 8.721, 0.0], [0.0, 0.0, 21.0]], "atoms": ["N1 0.00 0.00 0.00", "C2 -2.10 0.73 0.94", "N3 -1.43 -0.29 0.12", "Cu4 -2.00 -0.27 -2.03", "C -1.57 -1.61 0.73", "H -2.62 -1.90 0.70", "H -1.21 -1.59 1.77", "H -0.99 -2.34 0.16", "H -1.69 0.73 1.97", "H -1.97 1.71 0.48", "H -3.16 0.50 0.96", "H 0.50 -0.41 0.80", "H 0.11 1.01 0.05", "Cu 0.57 -0.29 -2.04", "Cu -0.71 -2.50 -2.21", "Cu -4.51 -0.27 -2.15", "Cu -3.25 1.93 -2.17", "Cu -3.26 -2.47 -2.17", "Cu -3.21 0.44 -4.15", "Cu -1.97 -1.71 -4.16", "Cu -0.71 0.43 -4.13", "Cu -0.73 1.97 -2.22", "Cu -3.23 -6.79 -2.17", "Cu -1.98 -4.64 -2.15", "Cu -1.98 4.10 -2.14"]}, "run_times": ["the ground state of a slab in VASP, in PBEsol and then RPBE and then r²SCAN (76 atoms): 1,870 s on 16 vCPUs (Intel Xeon).", "a core hole of a slab in VASP, in PBEsol and then RPBE and then r²SCAN, 4 runs (76 atoms): 1,416 to 1,979 s each on 16 vCPUs (AMD EPYC, Intel Xeon)."]}